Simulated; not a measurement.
{"formula": "Mn2FeRh", "space_group": "I-4m2", "property": "plasma frequency and Fermi velocity", "method": {"name": "r²SCAN", "program": "The DFT code and BoltzTraP2 26.3.1", "known_error": "In our tests on 28 metals, its plasma frequencies missed the measured ones by 13% in the median and were mostly too high, most of all in the magnets Fe and FeSn, at 1.7 and 2.6 times the measured."}, "notes": ["BoltzTraP2 interpolated the bands from 330 irreducible k-points. The sums over the Fermi surface are at 300 K, without spin–orbit coupling. The plasma frequency is Drude's, unscreened. All electrons are taken to have one mean free path λ, which isn't calculated. Correlations that make electrons heavier are left out.", "These are the figures of the magnetic order that is given, and can change much with that order.", "The remaining notes are on the crystal's structure and ground state.", "r²SCAN puts the magnetic metals Cr, Fe and Co too low in energy beside many of their compounds, so one that has been made can seem unstable, most of all where that element is among its competing phases.", "r²SCAN can give a metal moments that are too large, or that the real one lacks, and can choose the wrong order.", "r²SCAN's large moments on Mn made several metals' volumes over 5% too large in our tests."], "values": {"plasma_frequency_eV": 3.74, "rms_fermi_velocity_1e5_m_per_s": 3.95, "resistivity_times_mean_free_path_1e-16_ohm_m2": 16.0, "lowest_plasma_frequency_eV": 3.28, "highest_plasma_frequency_eV": 4.54, "resistivity_times_mean_free_path_along_best_axis_1e-16_ohm_m2": 11.8, "resistivity_times_mean_free_path_along_worst_axis_1e-16_ohm_m2": 19.5, "spin_polarisation_of_current_percent": 38}, "structure": {"cell": {"a": 3.823, "c": 7.409}, "sites": [["Mn", "2a", 0, 0, 0], ["Mn", "2c", 0, 0.5, 0.25], ["Fe", "2b", 0, 0, 0.5], ["Rh", "2d", 0, 0.5, 0.75]], "relaxed_in": "r²SCAN", "starting_structure": "a calculated one from the Alexandria database"}, "ground_state": {"method": "r²SCAN", "program": "dft", "energy_above_hull_meV_per_atom": 98, "magnetic_order": "ferrimagnetic"}, "notes_on_the_results": {"notes": ["The plasma frequency is 3.28 eV in the ab plane and 4.54 along c, with a root mean square of 3.74.", "The resistivity times λ is 19.5 × 10⁻¹⁶ Ω m² in the ab plane and 11.8 along c, with a harmonic mean of 16.0.", "The mean plasma frequency is 3.11 eV for the majority spin and 2.08 eV for the minority spin, which add in squares. In these sums the two spins have 0.19 and 0.27 states per eV and atom, with root-mean-square velocities of 5.13 and 2.87 × 10⁵ m/s. With one relaxation time, the current's spin polarisation is 38%, in favour of the majority spin."]}, "run_times": {"this_property": ["r²SCAN single point with band energies, 3 runs (4 atoms, 3,888 k-points, spin-polarised): from 14 s (bands at 330 k-points) to 17 s (bands at 320 k-points) on 16 vCPUs (AMD EPYC), summing to 46 s.", "BoltzTraP2, band interpolation and Boltzmann transport, 2 runs (4 atoms, 8 bands): 12 s (163 irreducible k-points) and 12 s (330 irreducible k-points) on 4 vCPUs (AMD EPYC).", "Together these used 14 vCPU-minutes."]}}